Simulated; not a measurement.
{"formula": "ZnGaAlTeSe3", "space_group": "P1", "property": "Seebeck coefficient against doping and temperature", "of": {"carriers": "electrons"}, "method": {"name": "Boltzmann equation at a constant relaxation time, on r²SCAN's bands with spin–orbit coupling and without rVV10", "program": "The DFT code and BoltzTraP2 26.3.1", "known_error": "In our only tests with gaps over 1 eV in r²SCAN, on three oxides and TiCoSb, whose gaps reach 2.2 eV, it fell short of all 14 measured coefficients, typically by a third."}, "notes": ["BoltzTraP2 interpolated the bands from 650 k-points that symmetry leaves distinct, and misses further points near the edges by about 1 meV.", "Each mass is that of one parabolic band with as many electrons and the same conductivity or Seebeck coefficient.", "The values without an axis are for grains of all orientations side by side. In so low a symmetry the axes are the conductivity's principal ones, which are found anew at each doping and temperature.", "While one sign of carrier conducts, the coefficient depends on how the relaxation time changes with energy, and not on its length. The second set of values has scattering in proportion to the density of states, which in doped crystals missed measurements by more, nearly always falling short, and sometimes had the wrong sign.", "Doping only moves the Fermi level in the static crystal's bands, which is crude at 10²¹ per cm³. Phonon drag and polarons are left out, and whether the crystal can be so doped or so heated isn't calculated.", "The remaining notes are on the crystal's structure and ground state.", "The gap in r²SCAN+rVV10 is typically 20 to 30% too narrow, by our tests.", "With spin–orbit coupling a gap in r²SCAN+rVV10 is usually too narrow, so it needn't be nearer the real one than the gap without."], "caution": "Some of these results are doubtful; see the notes after them.", "values": {"net_doping_per_cm3": [1e+18, 1e+19, 1e+20, 1e+21], "seebeck_coefficient_microvolt_per_K": {"300 K": [-402, -229, -100, -41], "600 K": [-544, -350, -180, -78], "900 K": [-625, -428, -244, -112]}, "seebeck_coefficient_with_scattering_by_density_of_states_microvolt_per_K": {"300 K": [-264, -100, -44, 11], "600 K": [-412, -224, -86, 4], "900 K": [-499, -304, -133, -15]}, "seebeck_coefficient_by_axis_microvolt_per_K": {"best conducting": {"300 K": [-404, -232, -100, -48], "600 K": [-546, -352, -182, -91], "900 K": [-631, -435, -252, -126]}, "second": {"300 K": [-404, -231, -101, -36], "600 K": [-543, -349, -178, -70], "900 K": [-622, -425, -240, -104]}, "third": {"300 K": [-397, -224, -98, -35], "600 K": [-539, -346, -177, -65], "900 K": [-619, -423, -238, -94]}}, "conductivity_over_relaxation_time_1e18_per_ohm_m_s": {"300 K": [0.09, 0.82, 6.6, 42], "600 K": [0.067, 0.66, 5.9, 39], "900 K": [0.054, 0.54, 5.0, 36]}, "conductivity_over_relaxation_time_by_axis_1e18_per_ohm_m_s": {"best conducting": {"300 K": [0.11, 1.0, 8.2, 56], "600 K": [0.084, 0.82, 7.4, 53], "900 K": [0.069, 0.69, 6.4, 50]}, "second": {"300 K": [0.087, 0.8, 6.4, 39], "600 K": [0.065, 0.64, 5.7, 36], "900 K": [0.052, 0.52, 4.8, 33]}, "third": {"300 K": [0.072, 0.65, 5.0, 30], "600 K": [0.052, 0.51, 4.5, 27], "900 K": [0.041, 0.41, 3.8, 24]}}, "fermi_level_above_the_conduction_band_bottom_eV": {"300 K": [-0.04, 0.03, 0.13, 0.36], "600 K": [-0.17, -0.05, 0.1, 0.33], "900 K": [-0.33, -0.15, 0.04, 0.3]}, "conductivity_mass_in_electron_masses": {"300 K": [0.31, 0.34, 0.43, 0.67], "600 K": [0.42, 0.43, 0.48, 0.72], "900 K": [0.52, 0.53, 0.56, 0.79]}, "seebeck_mass_in_electron_masses": {"300 K": [0.49, 0.57, 0.78, 1.4], "600 K": [0.74, 0.76, 0.86, 1.4], "900 K": [0.92, 0.93, 1.0, 1.4]}, "highest_power_factor_over_relaxation_time_1e10_W_per_m_K2_s": {"300 K": 7.1, "600 K": 24, "900 K": 45}, "doping_at_that_power_factor_per_cm3": {"300 K": 1e+21, "600 K": 1e+21, "900 K": 9e+20}, "seebeck_coefficient_at_that_power_factor_microvolt_per_K": {"300 K": -41, "600 K": -80, "900 K": -117}, "with_a_coefficient_of_at_least_100_microvolt_per_K": {"highest_power_factor_over_relaxation_time_1e10_W_per_m_K2_s": {"300 K": 6.6, "600 K": 23}, "doping_at_that_power_factor_per_cm3": {"300 K": 8e+19, "600 K": 5e+20}, "seebeck_coefficient_at_that_power_factor_microvolt_per_K": {"300 K": -113, "600 K": -101}}, "gap_of_these_bands_eV": 2.12}, "structure": {"cell": {"a": 5.646, "b": 5.669, "c": 6.771, "alpha": 113.42, "beta": 113.74, "gamma": 91.04}, "sites": [["Zn", "1a", 0, 0, 0], ["Ga", "1a", 0.2261, 0.7413, 0.4876], ["Al", "1a", 0.4832, 0.518, 0.0021], ["Te", "1a", 0.6199, 0.1418, 0.7199], ["Se", "1a", 0.1025, 0.6117, 0.7395], ["Se", "1a", 0.3775, 0.3831, 0.257], ["Se", "1a", 0.8571, 0.8846, 0.2559]], "relaxed_in": "r²SCAN+rVV10", "starting_structure": "a calculated one from the Open Quantum Materials Database"}, "ground_state": {"method": "r²SCAN+rVV10", "program": "dft", "energy_above_hull_meV_per_atom": 29, "magnetic_order": "none"}, "notes_on_the_results": {"notes": ["The bands have a gap of 2.12 eV, against a gap of 2.23 eV without spin–orbit coupling.", "Within 0.3 eV of their bottom, the conduction bands have minima at Γ (one valley), at the zone-boundary point k = (0, 0, 0.5) (one valley, 0.04 eV higher), at the zone-boundary point k = (0.5, −0.5, 0) (one valley, 0.07 eV higher) and at the zone-boundary point k = (0.5, 0.5, −0.5) (one valley, 0.26 eV higher). Here k is in the reciprocal axes of the conventional cell. Valleys with a barrier of under 15 meV between them count as one.", "The highest power factor is sought among the dopings of 10¹⁷ to 10²¹ per cm³ that give the coefficient the carriers' own sign, and leave the Fermi level within 0.5 eV of the gap. At 300 K it is still rising at one of those limits. At 300 and 600 K its coefficient is under 100 μV/K in size, so the carriers' own conduction of heat would leave a poor thermoelectric."]}, "run_times": {"this_property": ["r²SCAN single point (7 atoms, 4×4×4 k-mesh): 10 s on 4 vCPUs (AMD EPYC).", "r²SCAN single point (7 atoms, 294 k-points): 11 s on 16 vCPUs (AMD EPYC).", "r²SCAN single point with band energies (7 atoms, 4×4×4 k-mesh, bands at 202 k-points): 9 s on 16 vCPUs (AMD EPYC).", "r²SCAN single point with band energies (7 atoms, 4×4×4 k-mesh, bands at 14 k-points): 15 s on 4 vCPUs (AMD EPYC).", "r²SCAN+SOC single point with band energies, 3 runs (7 atoms, 4×4×4 k-mesh): from 51 s (bands at 299 k-points) to 71 s (bands at 239 k-points) on 16 vCPUs, summing to 3.1 min.", "BoltzTraP2, band interpolation and Boltzmann transport (7 atoms, 14 bands, 650 irreducible k-points): 15 s on 4 vCPUs (AMD EPYC).", "BoltzTraP2, band interpolation and search for valleys (7 atoms, 14 bands, 650 irreducible k-points): 11 s on 4 vCPUs (AMD EPYC).", "Together these used 58 vCPU-minutes."]}}